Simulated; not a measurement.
{"formula": "La3RhSn5", "space_group": "P-62m", "property": "Bader charges", "method": {"name": "r²SCAN, with Bader's analysis of the density", "program": "our DFT code", "known_error": "In our tests on over 100 crystals, our DFT code's and VASP's mean charges of an element differed by 0.01 e in the median, and by about 0.3 e at most, in perchlorates, where our DFT code's match a calculation with all the electrons."}, "notes": ["Sites are numbered by element in the order of the structure's list, and are given only where an element's atoms differ by 0.05 e or more.", "A Bader charge is not an oxidation state: in a salt it's usually smaller, and in an alloy it also counts how the atoms share the space.", "Our own script averages the atoms' charges, and gives any maximum of the density on a bond between two like atoms of a non-metal or metalloid to those atoms.", "Electrons between the atoms, as in an electride, count as an atom's unless the density has a maximum there.", "The values leave out spin–orbit coupling."], "structure": {"cell": {"a": 7.927, "c": 4.55}, "sites": [["La", "3f", 0.3825, 0, 0], ["Rh", "1a", 0, 0, 0], ["Sn", "2d", "1/3", "2/3", 0.5], ["Sn", "3g", 0.7719, 0, 0.5]], "relaxed_in": "r²SCAN", "starting_structure": "a calculated one from the Alexandria database"}, "values": {"mean_charges_e": {"La": 1.39, "Rh": -0.99, "Sn": -0.64}, "charges_of_unlike_sites_e": {"Sn1": -1.08, "Sn2": -0.34}, "mean_basin_volumes_Å3": {"La": 24.5, "Rh": 22.2, "Sn": 30.4}}, "ground_state": {"method": "r²SCAN", "program": "our DFT code", "energy_above_hull_meV_per_atom": 70, "magnetic_order": "none"}, "run_times": {"this_property": ["Our DFT code, r²SCAN single point with Bader charges (9 atoms, 539 k-points): 50 s on 4 vCPUs (AMD EPYC)."]}}